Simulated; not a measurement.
{"formula": "Bi2MnPd3O8", "space_group": "P-1", "property": "orbital make-up of the electronic states", "method": {"name": "r²SCAN+U (U = 1.7 eV on Mn), with Löwdin's projections of the states", "program": "our DFT code", "known_error": "In our tests on eleven compounds of Cr to Ni, VASP's U, which acts on other orbitals than our DFT code's, gave the d states 1 to 9 points more of the valence edge, in one made the lowest empty state another band's, and moved the d states' centre up by up to 0.4 eV and the anion's p down by up to 0.6 in the five where those were compared, while another choice of orbitals often changes a share by 10 to 60% of itself."}, "notes": ["Our DFT code projects the states on free atoms' orbitals, made orthogonal by Löwdin's method, and our own script averages over energy, so counts and shares are approximate.", "A shell's centre is the mean energy of the middle 80% of its filled states, over all its element's atoms, and its marks are the means around their 10% and 90% points. Its count includes its share of the bonds, so a formally empty shell has one too.", "What a shell has below the lowest energy that is counted, as in the 2s bands of N, O and F, is left out, so its count can be short.", "Energies are from the Fermi level, and states are counted down to −12 eV, or −17 for Bi 6s. A shell may have gaps between its marks, so its centre is a mean and needn't be a level. Weight in a distant band can pull a mark far out, and the centre too.", "The U lowers the filled states of the shell that it acts on and raises the empty ones, so these figures depend on its size.", "Densities of states are of both spins, and are converged to about 5%, except beside narrow peaks and in dips. Those at the Fermi level are averaged over about 0.1 eV, so beside a steep edge they take in its tail.", "The rest of the states lies in shells that aren't named, such as most elements' outer s, or in no orbital, as between the atoms. Most metals' empty p shells aren't projected on, so their neighbours' counts and shares take in part of that weight.", "These states are calculated without spin–orbit coupling, which would split Bi 6p.", "The remaining notes are on the crystal's structure and ground state.", "r²SCAN+U can choose the wrong magnetic order, or give one to a crystal that really has none."], "caution": "The crystal's structure or ground state is in some doubt; see the notes after the results.", "structure": {"cell": {"a": 5.608, "b": 6.016, "c": 6.442, "alpha": 114.08, "beta": 96.77, "gamma": 110.76}, "sites": [["Bi", "2i", 0.3554, 0.7413, 0.6474], ["Mn", "1a", 0, 0, 0], ["Pd", "1b", 0, 0, 0.5], ["Pd", "1c", 0, 0.5, 0], ["Pd", "1e", 0.5, 0.5, 0], ["O", "2i", 0.0226, 0.3732, 0.2484], ["O", "2i", 0.1316, 0.8971, 0.2201], ["O", "2i", 0.3397, 0.3593, 0.6462], ["O", "2i", 0.364, 0.1455, 0.9947]], "relaxed_in": "r²SCAN+U (U = 1.7 eV on Mn)", "starting_structure": "a guess, made by putting other elements into another crystal's structure, and relaxing or resizing it with learned potentials"}, "values": {"filled_shells": {"Bi 6s": {"electrons_per_atom": 1.8, "centre_eV": -9.55, "lower_mark_eV": -11.0, "upper_mark_eV": -2.6}, "Bi 6p": {"electrons_per_atom": 1.4, "centre_eV": -4.67, "lower_mark_eV": -6.9, "upper_mark_eV": -1.6}, "Mn 3d": {"electrons_per_atom": 4.9, "centre_eV": -4.59, "lower_mark_eV": -6.9, "upper_mark_eV": -1.8}, "Pd 4d": {"electrons_per_atom": 8.5, "centre_eV": -3.11, "lower_mark_eV": -6.3, "upper_mark_eV": -1.2}, "O 2p": {"electrons_per_atom": 4.9, "centre_eV": -4.34, "lower_mark_eV": -6.9, "upper_mark_eV": -1.6}}, "states_at_the_fermi_level_per_eV_per_atom": 0.26, "mean_states_per_eV_per_atom_in_ranges_from_the_fermi_level": {"−1.5 to 0 eV": 0.39, "−0.3 to 0 eV": 0.17, "0 to 0.3 eV": 0.24, "0 to 1.5 eV": 0.19}, "shares_at_the_fermi_level_percent": {"O 2p": 38, "Pd 4d": 29, "Mn 3d": 24, "Bi 6p": 2, "Bi 6s": 1, "the rest": 6}, "states_at_the_fermi_level_per_eV_per_atom_of_its_element": {"Bi 6s": 0.019, "Bi 6p": 0.033, "Mn 3d": 0.88, "Pd 4d": 0.35, "O 2p": 0.17}}, "ground_state": {"method": "r²SCAN+U", "program": "our DFT code", "energy_above_hull_meV_per_atom": 0, "magnetic_order": "ferromagnetic"}, "notes_on_the_results": {"notes": ["Within 1.5 eV of the Fermi level the density of states, per eV and atom and averaged over about 0.1 eV, is highest (0.83) at the lower end of that range. Unaveraged, it is under 0.002, as in a gap or a very light band, from about +0.32 to +0.72 eV.", "The remaining notes are on the crystal's structure and ground state.", "The electrons with a U may settle in several states, and this is the lowest that a search found in this cell.", "The ground state's Fermi level lies about 0.4 eV below a gap of about 0.4 eV, with 1 hole between them for every 14 atoms.", "The crystal comes out as a metal with its U, which suits insulators: a U favours moments, and an order of charges or orbitals that would open a gap can be missed."]}, "run_times": {"this_property": ["Our DFT code, r²SCAN+U single point with density of states, 2 runs (14 atoms, 2,184-point k-mesh for the density of states, spin-polarised): 4.3 min (7×7×7 k-mesh) and 6.0 min (1,210 k-points) on 16 vCPUs (AMD EPYC)."]}}